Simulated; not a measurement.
{"formula": "InVI2F", "space_group": "P4/mmm", "property": "Bader charges", "method": {"name": "r²SCAN+U+rVV10 (U = 1 eV on V), with Bader's analysis of the density", "program": "our DFT code", "known_error": "In our tests on over 100 crystals, our DFT code's and VASP's mean charges of an element differed by 0.01 e in the median, and by about 0.3 e at most, in perchlorates, where our DFT code's match a calculation with all the electrons."}, "notes": ["A Bader charge is not an oxidation state: in a salt it's usually smaller, and in an alloy it also counts how the atoms share the space.", "Our own script averages the atoms' charges, and gives any maximum of the density on a bond between two like atoms of a non-metal or metalloid to those atoms.", "The values leave out spin–orbit coupling.", "The remaining notes are on the crystal's structure and ground state.", "In our tests on five chlorides and bromides, the gap in r²SCAN with a U was up to 1.5 eV too narrow. We have tested no fluoride, whose gap may be several eV too narrow.", "r²SCAN+U+rVV10 can choose the wrong magnetic order, or give one to a crystal that really has none."], "structure": {"cell": {"a": 5.788, "c": 4.067}, "sites": [["In", "1a", 0, 0, 0], ["V", "1d", 0.5, 0.5, 0.5], ["I", "2e", 0, 0.5, 0.5], ["F", "1c", 0.5, 0.5, 0]], "relaxed_in": "r²SCAN+U+rVV10 (U = 1 eV on V)", "starting_structure": "a calculated one from the Alexandria database"}, "values": {"mean_charges_e": {"In": 0.67, "V": 1.44, "I": -0.64, "F": -0.83}, "mean_basin_volumes_Å3": {"In": 28.9, "V": 12.4, "I": 39.8, "F": 15.3}}, "ground_state": {"method": "r²SCAN+U+rVV10", "program": "our DFT code", "energy_above_hull_meV_per_atom": 131, "magnetic_order": "antiferromagnetic"}, "run_times": {"this_property": ["Our DFT code, r²SCAN+U+rVV10 single point with Bader charges (10 atoms, 192 k-points, spin-polarised): 65 s on 16 vCPUs (Intel Xeon)."]}}